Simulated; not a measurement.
{"material": "amorphous Ge₂₃Sb₁₂Te₅₆Se₉", "family": "infrared chalcogenide glasses", "design": {"base": "Te", "second": "Sb", "second_percent": 12, "third": "Ge", "third_percent": 23, "fourth": "Se", "fourth_percent": 9}, "nominal_atomic_percent": {"Ge": 23.0, "Sb": 12.0, "Se": 9.0, "Te": 56.0}, "method": "A learned potential (a NEP) cooled 6 melts of about 100 atoms (starting temperature 1200 K) at 0.7 K/ps, under 0.3 GPa, and another, PET-MAD, annealed them. r²SCAN+rVV10 then relaxed each glass's atoms and volume at 0 K. The melts were cooled under a load, which was chosen to bring six trial glasses near their measured densities. So fast a quench leaves more disorder than a real glass has, and the composition may really crystallise or unmix. VASP then calculated the cells in r²SCAN+rVV10 at one k-point, without spin. A cell counts as relaxed if no force is over 0.15 eV/Å. A learned potential proposes how the ions follow a strain or a field, and directions in which it slides are pinned. That can leave one cell's modulus a fifth too high. The moduli are Voigt's averages, an upper bound. Neighbours are counted within 0.4 Å of the sum of their covalent radii but not across four-membered rings, and their means are over the atoms. The mean bond length averages each kind of bond's median. The formation energy is from the elements' crystals and molecules, whose runs had their own cutoff and k-meshes, with no correction. The electrons' responses are plain r²SCAN's. The spectrum is of independent electrons on a finer mesh, with the empty bands raised by HSE06's shift. Tauc's line is fitted where α is 100,000 to 400,000 per cm. The index is at 1550 nm, from that spectrum alone. The index leaves out the defects' absorption, below the Tauc gap or under 0.25 eV in r²SCAN. A nearly gapless cell's index can be a fifth from the others'.", "check_against_measurements": {"summary": "Against measurements on chalcogenide films and glasses, this method's mean error, and its root-mean-square error in a change, were: density 3% low and 4% (32 cases, and 1 with no value); Young's modulus 14% low and 20% (32 cases); index 7% high and 11% (18 cases); dielectric constant κ 4% high and 24% (8 cases, and 2 with no value); Tauc gap 22% low and 29% (27 cases). Over amorphous materials of all sorts, they were 1% high and 2% for 50 bond lengths, and 1% high and 13% for 53 coordination numbers. Between like materials the Tauc gap did no better than predicting no change. There were too few cases to judge dielectric constant κ. No formation energy or thermal conductivity was compared.", "properties": {"density": {"bar": "met", "least_change_taken_as_resolved": "10%"}, "Young's modulus": {"bar": "missed, with an error in a change of 20%, against a bar of 13% and 44% for predicting no change", "least_change_taken_as_resolved": "22%"}, "refractive index": {"bar": "missed, with an error in a change of 11%, against a bar of 3.5% and 22% for predicting no change", "least_change_taken_as_resolved": "13%"}, "mean bond length": {"bar": "missed, with an error in a change of 2.7% among films, against a bar of 2% and 22% for predicting no change", "least_change_taken_as_resolved": "4%"}, "mean coordination number": {"bar": "missed, with an error in a change of 13% (15% among films), against a bar of 10% and 69% for predicting no change", "least_change_taken_as_resolved": "17%"}}, "failed": {"Tauc gap, between like materials": "an error in a change of 29%, against a bar of 9% and 24% for predicting no change"}}, "remarks": ["Tauc's line is fitted to the cells' mean r²SCAN spectrum of independent electrons, raised by that much, where α is 100,000 to 400,000 cm⁻¹."], "density_g_per_cm3": {"mean": 5.433, "standard_error": 0.021, "cells": 6}, "youngs_modulus_gpa": {"mean": 21.205, "standard_error": 0.56, "cells": 6}, "refractive_index": {"mean": 4.259, "standard_error": 0.037, "cells": 4}, "static_dielectric_constant": {"mean": 27.918, "standard_error": 1.53, "cells": 3}, "tauc_gap_ev": {"mean": 0.745, "standard_error": 0.017, "cells": 4}, "mean_coordination": {"mean": 2.677, "standard_error": 0.028, "cells": 6}, "mean_bond_length_angstrom": {"mean": 2.703, "standard_error": 0.005, "cells": 6}, "formation_energy_ev_per_atom": {"mean": 0.004, "standard_error": 0.001, "cells": 6}, "reuss_lower_bound_on_youngs_modulus_gpa": 19.577, "neighbours": {"Ge": {"Ge": {"number": 0.217, "median_distance_angstrom": 2.498}, "Se": {"number": 0.536, "median_distance_angstrom": 2.407}, "Te": {"number": 2.899, "median_distance_angstrom": 2.649}}, "Sb": {"Ge": {"number": 0.028, "median_distance_angstrom": 2.69}, "Sb": {"number": 0.056, "median_distance_angstrom": 2.942}, "Se": {"number": 0.444, "median_distance_angstrom": 2.654}, "Te": {"number": 2.542, "median_distance_angstrom": 2.881}}, "Se": {"Ge": {"number": 1.37, "median_distance_angstrom": 2.407}, "Sb": {"number": 0.593, "median_distance_angstrom": 2.654}, "Te": {"number": 0.093, "median_distance_angstrom": 2.669}}, "Te": {"Ge": {"number": 1.19, "median_distance_angstrom": 2.649}, "Sb": {"number": 0.545, "median_distance_angstrom": 2.881}, "Te": {"number": 0.536, "median_distance_angstrom": 2.877}}}, "spectrum": {"note": "Near and below the gap it includes the defect states that so fast a quench leaves.", "photon_energy_ev": [0.2, 0.7, 1.2, 1.7, 2.2, 2.7, 3.2, 3.7], "epsilon_2": [0.0, 0.415, 5.875, 11.475, 15.213, 16.366, 15.336, 13.529]}, "notes_on_the_results": {"remarks": ["Cell 1 gave no response to a field. Its ε∞ was very uneven or far too large, as a level in the gap can make it, and is left out.", "HSE06's highest filled and lowest empty levels at Γ, which may be a defect's, lie 0.87, 0.91, 0.90, 0.96 eV apart in the cells. It puts the six levels on each side of the gap 0.33 eV further apart, on average, than r²SCAN does.", "The cells' own indices are 4.373, 4.224, 4.225, 4.217, and those cells' mean density is 5.438 g/cm³.", "These cells' mean spectrum absorbs at the index's wavelength (α is about 10,000 cm⁻¹), so that figure is the real part."]}, "run_times": ["melt and quench on a learned NEP in LAMMPS, and an anneal on PET-MAD-S 1.6, 6 runs (100 atoms): 937 to 1,016 s each on 4 vCPUs (AMD EPYC).", "r²SCAN+rVV10 relaxation in VASP, 6 runs (100 atoms): 658 to 2,277 s each on 16 vCPUs (AMD EPYC).", "r²SCAN response to a field in VASP, 4 runs (100 atoms): 2,252 to 5,198 s each on 16 vCPUs (AMD EPYC, Intel Xeon).", "r²SCAN+rVV10 force constants in VASP, 4 runs (100 atoms): 640 to 1,099 s each on 16 vCPUs (AMD EPYC, Intel Xeon).", "r²SCAN+rVV10 elastic constants in VASP, 6 runs (100 atoms): 1,075 to 2,416 s each on 16 vCPUs (AMD EPYC, Intel Xeon).", "HSE06 levels in VASP, 4 runs (100 atoms): 202 to 285 s each on 16 vCPUs (AMD EPYC, Intel Xeon).", "r²SCAN optical spectrum in VASP, 4 runs (100 atoms): 668 to 1,116 s each on 16 vCPUs (AMD EPYC, Intel Xeon)."]}